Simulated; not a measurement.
{"formula": "Na2CaPbCl6", "space_group": "R3", "property": "refractive index and optical absorption", "method": {"name": "r²SCAN with spin–orbit coupling, by independent particles, with the shift that would give HSE06's gap without the coupling, and without excitons, local fields or phonons", "program": "dft", "known_error": "In our tests it missed 15 measured gaps of compounds of Tl, Pb or Bi by 0.4 eV on average, mostly too low, and eight refractive indices were 4% too high."}, "notes": ["Each transition is smeared by 0.1 eV, which limits how well an onset is placed.", "In our tests on five halides of Tl or Pb, HSE06's gap with the coupling was 0.4 to 1.0 eV narrower than the measured one.", "The remaining notes are on the crystal's structure and ground state.", "Without spin–orbit coupling, the gap in r²SCAN+rVV10 of a halide of Tl or Pb is typically about 10% too narrow.", "With spin–orbit coupling a gap in r²SCAN+rVV10 is usually too narrow, so it needn't be nearer the real one than the gap without."], "structure": {"cell": {"a": 7.03, "c": 18.777}, "sites": [["Na", "3a", 0, 0, 0], ["Na", "3a", 0, 0, 0.4954], ["Ca", "3a", 0, 0, 0.6953], ["Pb", "3a", 0, 0, 0.2001], ["Cl", "9b", 0.0195, 0.3053, 0.5986], ["Cl", "9b", 0.0245, 0.6704, 0.7631]], "relaxed_in": "r²SCAN+rVV10", "starting_structure": "a calculated one from the Alexandria database"}, "values": {"refractive_index_at_long_wavelengths": 1.78, "electronic_permittivity": 3.16, "refractive_index_at_589_nm": 1.82, "refractive_index_at_589_nm_by_polarisation": {"across c": 1.83, "along c": 1.81}, "birefringence_at_long_wavelengths": 0.018, "birefringence_at_589_nm": 0.019, "abbe_number": 24, "onset_of_direct_absorption_at_1_per_μm_eV": 4.59, "onset_above_band_gap_eV": 0.0, "onset_of_direct_absorption_at_10_per_μm_eV": 4.6, "direct_absorption_at_589_nm_per_μm": 0, "efficiency_of_an_ideal_solar_cell_0.5_μm_thick_by_direct_absorption_percent": 0.0}, "ground_state": {"method": "r²SCAN+rVV10", "program": "dft", "energy_above_hull_meV_per_atom": 32, "magnetic_order": "none"}, "notes_on_the_results": {"notes": ["Every transition is moved up by 0.56 eV, which without the coupling would make the least direct gap 5.34 eV, as in HSE06. The coupling narrows r²SCAN's least direct gap by 0.74 eV, to 4.03 eV, which the shift makes 4.59 eV. It narrows r²SCAN's band gap by 0.75 eV, and the same change turns the 5.34 eV in HSE06 into 4.59 eV.", "All polarisations reach 1 per μm together, at 4.59 eV.", "Up to 12 eV, the mean ε₂, smoothed by 0.1 eV, has 5 peaks, of which the lowest in energy and the most prominent are 3.2 at 4.8 eV, 4.2 at 6.3 eV, 3.7 at 7.3 eV and 3.7 at 11.1 eV.", "Without the coupling, by the same functional and shift, absorption would reach 1 per μm at 5.34 eV, which is at its band gap of 5.34 eV; the spread between polarisations would be 0.16 eV; the index at 589 nm would be 1.80; the Abbe number would be 29.3; a film's efficiency would be 0.0%."]}, "run_times": {"this_property": ["r²SCAN single point, 2 runs (10 atoms): 6 s (50 k-points) and 11 s (162 k-points) on 4 vCPUs (AMD EPYC).", "r²SCAN single point with band energies, 2 runs (10 atoms, 50 k-points): 7 s (bands at 3 k-points) and 13 s (bands at 40 k-points) on 4 vCPUs (AMD EPYC).", "HSE06 single point with band energies (10 atoms, 25 k-points, bands at 4 k-points): 12 s on 16 vCPUs (AMD EPYC).", "r²SCAN+SOC single point with band energies (10 atoms, 50 k-points, with a search for the band edges over many further k-points): 9 s on 16 vCPUs (AMD EPYC).", "r²SCAN+SOC single point with independent-particle optics (10 atoms, 98 k-points, 2,646-point k-mesh for the optics, 192 bands): 11 min on 16 vCPUs (Intel Xeon).", "r²SCAN single point with independent-particle optics (10 atoms, 98 k-points, 2,646-point k-mesh for the optics, 96 bands): 74 s on 16 vCPUs (Intel Xeon).", "r²SCAN single point with independent-particle optics (10 atoms, 4×4×4 k-mesh, 96 bands, k·p interpolation between the k-points): 51 s on 4 vCPUs (AMD EPYC).", "Together these used 3.3 vCPU-hours."]}}